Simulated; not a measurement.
{"formula": "SnSb2F8", "space_group": "C2/m", "property": "refractive index and optical absorption", "method": {"name": "r²SCAN+rVV10 by independent particles, moved to HSE06's gap, without excitons, local fields, phonons or spin–orbit coupling", "program": "dft", "known_error": "In our tests on 54 crystals with direct gaps over 1.2 eV, it missed the refractive index measured below the gap by 3% on average, while Abbe numbers were about a quarter too high, and absorption near the edge was often only half the measured."}, "notes": ["Local fields would lower the index and the absorption most for light polarised perpendicular to its chains. If p, d or f levels of Sb form a band edge, spin–orbit coupling mixes them, which can brighten a weak or forbidden transition, though not one that parity forbids, and can shrink the spread between polarisations.", "The onsets rest on HSE06's gap, which is too narrow in such halides, and leave out excitons, which lower a real edge and so take back part of that error. In our tests on five, that gap lay from 1.5 eV under the measured edge of absorption to 0.3 above it.", "Coordinates of k are in the reciprocal axes of the conventional cell.", "The remaining notes are on the crystal's structure and ground state.", "The gap of a halide in r²SCAN+rVV10 is typically 25 to 35% too narrow, by our tests."], "values": {"refractive_index_at_long_wavelengths": 1.75, "electronic_permittivity": 3.05, "refractive_index_at_589_nm": 1.78, "refractive_index_at_589_nm_by_polarisation": {"at 39° from c": 1.73, "along b": 1.79, "at 25° from a": 1.83}, "birefringence_at_long_wavelengths": 0.09, "birefringence_at_589_nm": 0.098, "abbe_number": 27, "onset_of_direct_absorption_at_1_per_μm_eV": 4.45, "onset_above_band_gap_eV": 0.02, "onset_of_direct_absorption_at_10_per_μm_eV": 4.95, "direct_absorption_at_589_nm_per_μm": 0, "efficiency_of_an_ideal_solar_cell_0.5_μm_thick_by_direct_absorption_percent": 0.0}, "structure": {"cell": {"a": 10.718, "b": 7.467, "c": 4.637, "beta": 103.31}, "sites": [["Sn", "2a", 0, 0, 0], ["Sb", "4i", 0.3069, 0, 0.5377], ["F", "4i", 0.1239, 0, 0.657], ["F", "4i", 0.4077, 0, 0.222], ["F", "8j", 0.1968, 0.1746, 0.2509]], "relaxed_in": "r²SCAN+rVV10", "starting_structure": "a calculated one from the Alexandria database"}, "ground_state": {"method": "r²SCAN+rVV10", "program": "dft", "energy_above_hull_meV_per_atom": 120, "magnetic_order": "none"}, "notes_on_the_results": {"notes": ["Every transition is moved up by 0.90 eV, which makes the least direct gap 4.43 eV, as in HSE06. That is also its band gap.", "The transition across r²SCAN+rVV10's least direct gap, at the zone-boundary point k = (0, 0, 0.5), is weak: its Kane energy 2|p|²/m is 0.73 eV, as a mean over polarisations. The first transition at that point whose mean Kane energy is 1 eV or more lies 1.82 eV higher.", "Some polarisation reaches 1 per μm at 4.43 eV, and at 4.97 eV all of them do, a spread of 0.55 eV. The first polarisation lies along b and the last perpendicular to the ab plane, 90° apart.", "Up to 11 eV, the mean ε₂, smoothed by 0.1 eV, has 5 peaks, of which the lowest in energy and the most prominent are 0.95 at 5.1 eV, 3.7 at 6.9 eV, 3.5 at 7.5 eV and 3.0 at 8.9 eV."]}, "run_times": {"this_property": ["HSE06 single point with band energies (11 atoms, 36 k-points, bands at 4 k-points): 11 s on 16 vCPUs (AMD EPYC).", "r²SCAN+rVV10 single point with independent-particle optics (11 atoms, 96 k-points, 48-point k-mesh for the optics, 88 bands, k·p interpolation between the k-points): 34 s on 4 vCPUs (AMD EPYC).", "r²SCAN+rVV10 single point with independent-particle optics (11 atoms, 96 k-points, 1 k-point for the optics, 21 empty bands): 20 s on 4 vCPUs (AMD EPYC).", "Together these used 6.5 vCPU-minutes."]}}